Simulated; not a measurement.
{"material": "amorphous P₀.₇Al₀.₃O₂.₂ on GaN", "family": "amorphous insulators on GaN and silicon carbide", "design": {"channel": "GaN", "host": "P", "guest": "Al", "share": 0.3, "nitrogen": 0}, "what": "one periodic stack of amorphous P₀.₇Al₀.₃O₂.₂ and GaN(0001), with two interfaces", "formula": "Al11Ga120H18N120O88P25", "method": "Quenched from the melt with the learned potential PET-MAD, and partly relaxed in r²SCAN with the channel's inner planes held. The barriers use this stack's line-up, HSE06 edges for the channel, and dielectric-dependent PBE0 edges for the vibrating glass. The channel is two mirrored halves, whose backs are capped with hydrogen and face each other across a gap.", "check_against_measurements": {"summary": "Barriers for holes were compared with 18 photoemission values from three groups, mostly of simple oxides on GaN. A change of insulator within one group's values was 0.63 eV off, against 1.03 eV for predicting no change, but among the metal oxides alone it was hardly better than predicting no change. Barriers for electrons failed the same check (1.6 eV off, no better than no change), and oxynitrides, the interface's own dipole and the other properties are unchecked.", "properties": {"barrier for holes": {"bar": "missed, with an error in a change of 0.63 eV, where 0.5 was allowed and predicting no change gives 1.03", "least_change_taken_as_resolved": "0.65 eV"}}, "failed": {"barrier for electrons": "an error in a change of 1.63 eV, against a bar of 0.50 and 1.60 for predicting no change"}}, "known_limit": "Against 12 measured cases on GaN and SiC, ten of this method's conduction edges were within about 0.8 eV, as often high as low. MgO's was about 3 eV too low, and that of an oxide of Al and Ti 1.5 eV too high. So a change in the barrier for electrons between insulators was no better than predicting none.", "caveats": ["By our own rule, a cell is partly crystallised if its cations' strongest Bragg peak is over half a perfect crystal's. Glassy ones have 0.15 to 0.4 of it, and some lie between.", "The hybrid's gaps of these glasses can miss those of real films by about 2 eV either way. Silica's is 9.9 eV against a measured 8.9 (Afanas'ev and Stesmans, 2000), and MgO's barriers on GaN are 2.3 eV for holes and 0.1 for electrons, against a measured 1.2 and 2.8 (Supardan and colleagues, 2019)."], "quench_ps": 13.8, "partly_crystallised": false, "strongest_bragg_peak_of_the_cations": 0.272, "barriers_ev": {"electrons": 4.144, "holes": 1.846}, "r2scan_gap_at_one_k_point_ev": 1.319, "largest_force_left_ev_angstrom": 0.068, "structure_from_learned_potential": {"lattice_angstrom": [[9.567, 5.524, 0.0], [-9.567, 5.524, 0.0], [0.0, 0.0, 49.304]], "sites_fractional": [["Ga", 0.9985, 0.5004, 0.5675], ["Ga", 0.1665, 0.832, 0.5695], ["Ga", 0.9866, 0.9918, 0.5663], ["Ga", 0.167, 0.3359, 0.5669], ["Ga", 0.3377, 0.6688, 0.5649], ["Ga", 0.3273, 0.1636, 0.5705], ["Ga", 0.4987, 0.4983, 0.5681], ["Ga", 0.6815, 0.8391, 0.5694], ["Ga", 0.4996, 0.9956, 0.569], ["Ga", 0.6659, 0.3382, 0.5722], ["Ga", 0.8377, 0.6774, 0.5706], ["Ga", 0.8403, 0.1665, 0.5705], ["N", 0.1696, 0.6671, 0.5557], ["N", 0.3336, 0.9985, 0.557], ["N", 0.1596, 0.1643, 0.5565], ["N", 0.3359, 0.5008, 0.5541], ["N", 0.5068, 0.8337, 0.5555], ["N", 0.497, 0.3304, 0.5572], ["N", 0.6655, 0.6636, 0.557], ["N", 0.8294, 0.0078, 0.5526], ["N", 0.6685, 0.1692, 0.5598], ["N", 0.8301, 0.5007, 0.5565], ["N", 0.0054, 0.8332, 0.5548], ["N", 0.9996, 0.3354, 0.5561], ["Ga", 0.1665, 0.667, 0.5159], ["Ga", 0.3329, 0.9996, 0.517], ["Ga", 0.1658, 0.166, 0.5165], ["Ga", 0.3341, 0.5, 0.5151], ["Ga", 0.5024, 0.8343, 0.5161], ["Ga", 0.5001, 0.3326, 0.5171], ["Ga", 0.6672, 0.6667, 0.5169], ["Ga", 0.8324, 0.001, 0.5149], ["Ga", 0.6679, 0.1677, 0.5179], ["Ga", 0.8317, 0.4998, 0.5171], ["Ga", 0.0004, 0.8324, 0.516], ["Ga", 0.9991, 0.3328, 0.5163], ["N", 0.0, 0.5, 0.5034], ["N", 0.1667, 0.8333, 0.5034], ["N", 0.0, 0.0, 0.5034], ["N", 0.1667, 0.3333, 0.5034], ["N", 0.3333, 0.6667, 0.5034], ["N", 0.3333, 0.1667, 0.5034], ["N", 0.5, 0.5, 0.5034], ["N", 0.6667, 0.8333, 0.5034], ["N", 0.5, 0.0, 0.5034], ["N", 0.6667, 0.3333, 0.5034], ["N", 0.8333, 0.6667, 0.5034], ["N", 0.8333, 0.1667, 0.5034], ["Ga", 0.0, 0.5, 0.4637], ["Ga", 0.1667, 0.8333, 0.4637], ["Ga", 0.0, 0.0, 0.4637], ["Ga", 0.1667, 0.3333, 0.4637], ["Ga", 0.3333, 0.6667, 0.4637], ["Ga", 0.3333, 0.1667, 0.4637], ["Ga", 0.5, 0.5, 0.4637], ["Ga", 0.6667, 0.8333, 0.4637], ["Ga", 0.5, 0.0, 0.4637], ["Ga", 0.6667, 0.3333, 0.4637], ["Ga", 0.8333, 0.6667, 0.4637], ["Ga", 0.8333, 0.1667, 0.4637], ["N", 0.1667, 0.6667, 0.4507], ["N", 0.3333, 1.0, 0.4507], ["N", 0.1667, 0.1667, 0.4507], ["N", 0.3333, 0.5, 0.4507], ["N", 0.5, 0.8333, 0.4507], ["N", 0.5, 0.3333, 0.4507], ["N", 0.6667, 0.6667, 0.4507], ["N", 0.8333, 1.0, 0.4507], ["N", 0.6667, 0.1667, 0.4507], ["N", 0.8333, 0.5, 0.4507], ["N", 0.0, 0.8333, 0.4507], ["N", 1.0, 0.3333, 0.4507], ["Ga", 0.1667, 0.6667, 0.411], ["Ga", 0.3333, 1.0, 0.411], ["Ga", 0.1667, 0.1667, 0.411], ["Ga", 0.3333, 0.5, 0.411], ["Ga", 0.5, 0.8333, 0.411], ["Ga", 0.5, 0.3333, 0.411], ["Ga", 0.6667, 0.6667, 0.411], ["Ga", 0.8333, 1.0, 0.411], ["Ga", 0.6667, 0.1667, 0.411], ["Ga", 0.8333, 0.5, 0.411], ["Ga", 0.0, 0.8333, 0.411], ["Ga", 1.0, 0.3333, 0.411], ["N", 0.0, 0.5, 0.3981], ["N", 0.1667, 0.8333, 0.3981], ["N", 0.0, 0.0, 0.3981], ["N", 0.1667, 0.3333, 0.3981], ["N", 0.3333, 0.6667, 0.3981], ["N", 0.3333, 0.1667, 0.3981], ["N", 0.5, 0.5, 0.3981], ["N", 0.6667, 0.8333, 0.3981], ["N", 0.5, 0.0, 0.3981], ["N", 0.6667, 0.3333, 0.3981], ["N", 0.8333, 0.6667, 0.3981], ["N", 0.8333, 0.1667, 0.3981], ["Ga", 0.0, 0.5, 0.3584], ["Ga", 0.1667, 0.8333, 0.3584], ["Ga", 0.0, 0.0, 0.3584], ["Ga", 0.1667, 0.3333, 0.3584], ["Ga", 0.3333, 0.6667, 0.3584], ["Ga", 0.3333, 0.1667, 0.3584], ["Ga", 0.5, 0.5, 0.3584], ["Ga", 0.6667, 0.8333, 0.3584], ["Ga", 0.5, 0.0, 0.3584], ["Ga", 0.6667, 0.3333, 0.3584], ["Ga", 0.8333, 0.6667, 0.3584], ["Ga", 0.8333, 0.1667, 0.3584], ["N", 0.1667, 0.6667, 0.3454], ["N", 0.3333, 1.0, 0.3454], ["N", 0.1667, 0.1667, 0.3454], ["N", 0.3333, 0.5, 0.3454], ["N", 0.5, 0.8333, 0.3454], ["N", 0.5, 0.3333, 0.3454], ["N", 0.6667, 0.6667, 0.3454], ["N", 0.8333, 1.0, 0.3454], ["N", 0.6667, 0.1667, 0.3454], ["N", 0.8333, 0.5, 0.3454], ["N", 0.0, 0.8333, 0.3454], ["N", 1.0, 0.3333, 0.3454], ["H", 0.3333, 1.0, 0.3247], ["H", 0.1667, 0.1667, 0.3247], ["H", 0.3333, 0.5, 0.3247], ["H", 0.5, 0.8333, 0.3247], ["H", 0.6667, 0.6667, 0.3247], ["H", 0.6667, 0.1667, 0.3247], ["H", 0.8333, 0.5, 0.3247], ["H", 0.0, 0.8333, 0.3247], ["H", 1.0, 0.3333, 0.3247], ["Ga", 0.0008, 0.4994, 0.0003], ["Ga", 0.1669, 0.8347, 0.9997], ["Ga", 0.0028, 0.0043, 0.0027], ["Ga", 0.1736, 0.3353, 0.9984], ["Ga", 0.3318, 0.6674, 0.0023], ["Ga", 0.3361, 0.1723, 0.9992], ["Ga", 0.503, 0.5018, 0.0011], ["Ga", 0.6612, 0.8309, 0.0012], ["Ga", 0.5022, 0.9998, 0.0006], ["Ga", 0.6694, 0.3367, 0.9991], ["Ga", 0.8403, 0.6709, 0.9993], ["Ga", 0.8385, 0.1671, 0.9986], ["N", 0.1645, 0.6679, 0.0134], ["N", 0.3349, 0.0033, 0.0114], ["N", 0.1718, 0.1711, 0.0139], ["N", 0.3354, 0.5025, 0.0135], ["N", 0.4985, 0.8344, 0.0153], ["N", 0.5041, 0.3344, 0.0135], ["N", 0.6719, 0.6682, 0.0122], ["N", 0.8296, 0.9978, 0.013], ["N", 0.6714, 0.1688, 0.0114], ["N", 0.8359, 0.5029, 0.0128], ["N", 0.0027, 0.8369, 0.0136], ["N", 0.0048, 0.3327, 0.0121], ["Ga", 0.1661, 0.6669, 0.0528], ["Ga", 0.3334, 0.0007, 0.052], ["Ga", 0.1684, 0.1683, 0.0529], ["Ga", 0.3332, 0.4998, 0.0528], ["Ga", 0.4998, 0.8335, 0.0537], ["Ga", 0.5007, 0.333, 0.0526], ["Ga", 0.6677, 0.6668, 0.0524], ["Ga", 0.8323, 0.9999, 0.0527], ["Ga", 0.6678, 0.1673, 0.0519], ["Ga", 0.8336, 0.5004, 0.0523], ["Ga", 0.0003, 0.8334, 0.0529], ["Ga", 0.0012, 0.333, 0.052], ["N", 0.0, 0.5, 0.0657], ["N", 0.1667, 0.8333, 0.0657], ["N", 0.0, 0.0, 0.0657], ["N", 0.1667, 0.3333, 0.0657], ["N", 0.3333, 0.6667, 0.0657], ["N", 0.3333, 0.1667, 0.0657], ["N", 0.5, 0.5, 0.0657], ["N", 0.6667, 0.8333, 0.0657], ["N", 0.5, 0.0, 0.0657], ["N", 0.6667, 0.3333, 0.0657], ["N", 0.8333, 0.6667, 0.0657], ["N", 0.8333, 0.1667, 0.0657], ["Ga", 0.0, 0.5, 0.1054], ["Ga", 0.1667, 0.8333, 0.1054], ["Ga", 0.0, 0.0, 0.1054], ["Ga", 0.1667, 0.3333, 0.1054], ["Ga", 0.3333, 0.6667, 0.1054], ["Ga", 0.3333, 0.1667, 0.1054], ["Ga", 0.5, 0.5, 0.1054], ["Ga", 0.6667, 0.8333, 0.1054], ["Ga", 0.5, 0.0, 0.1054], ["Ga", 0.6667, 0.3333, 0.1054], ["Ga", 0.8333, 0.6667, 0.1054], ["Ga", 0.8333, 0.1667, 0.1054], ["N", 0.1667, 0.6667, 0.1183], ["N", 0.3333, 1.0, 0.1183], ["N", 0.1667, 0.1667, 0.1183], ["N", 0.3333, 0.5, 0.1183], ["N", 0.5, 0.8333, 0.1183], ["N", 0.5, 0.3333, 0.1183], ["N", 0.6667, 0.6667, 0.1183], ["N", 0.8333, 1.0, 0.1183], ["N", 0.6667, 0.1667, 0.1183], ["N", 0.8333, 0.5, 0.1183], ["N", 0.0, 0.8333, 0.1183], ["N", 1.0, 0.3333, 0.1183], ["Ga", 0.1667, 0.6667, 0.158], ["Ga", 0.3333, 1.0, 0.158], ["Ga", 0.1667, 0.1667, 0.158], ["Ga", 0.3333, 0.5, 0.158], ["Ga", 0.5, 0.8333, 0.158], ["Ga", 0.5, 0.3333, 0.158], ["Ga", 0.6667, 0.6667, 0.158], ["Ga", 0.8333, 1.0, 0.158], ["Ga", 0.6667, 0.1667, 0.158], ["Ga", 0.8333, 0.5, 0.158], ["Ga", 0.0, 0.8333, 0.158], ["Ga", 1.0, 0.3333, 0.158], ["N", 0.0, 0.5, 0.171], ["N", 0.1667, 0.8333, 0.171], ["N", 0.0, 0.0, 0.171], ["N", 0.1667, 0.3333, 0.171], ["N", 0.3333, 0.6667, 0.171], ["N", 0.3333, 0.1667, 0.171], ["N", 0.5, 0.5, 0.171], ["N", 0.6667, 0.8333, 0.171], ["N", 0.5, 0.0, 0.171], ["N", 0.6667, 0.3333, 0.171], ["N", 0.8333, 0.6667, 0.171], ["N", 0.8333, 0.1667, 0.171], ["Ga", 0.0, 0.5, 0.2107], ["Ga", 0.1667, 0.8333, 0.2107], ["Ga", 0.0, 0.0, 0.2107], ["Ga", 0.1667, 0.3333, 0.2107], ["Ga", 0.3333, 0.6667, 0.2107], ["Ga", 0.3333, 0.1667, 0.2107], ["Ga", 0.5, 0.5, 0.2107], ["Ga", 0.6667, 0.8333, 0.2107], ["Ga", 0.5, 0.0, 0.2107], ["Ga", 0.6667, 0.3333, 0.2107], ["Ga", 0.8333, 0.6667, 0.2107], ["Ga", 0.8333, 0.1667, 0.2107], ["N", 0.1667, 0.6667, 0.2237], ["N", 0.3333, 1.0, 0.2237], ["N", 0.1667, 0.1667, 0.2237], ["N", 0.3333, 0.5, 0.2237], ["N", 0.5, 0.8333, 0.2237], ["N", 0.5, 0.3333, 0.2237], ["N", 0.6667, 0.6667, 0.2237], ["N", 0.8333, 1.0, 0.2237], ["N", 0.6667, 0.1667, 0.2237], ["N", 0.8333, 0.5, 0.2237], ["N", 0.0, 0.8333, 0.2237], ["N", 1.0, 0.3333, 0.2237], ["H", 0.3333, 1.0, 0.2444], ["H", 0.1667, 0.1667, 0.2444], ["H", 0.3333, 0.5, 0.2444], ["H", 0.5, 0.8333, 0.2444], ["H", 0.6667, 0.6667, 0.2444], ["H", 0.6667, 0.1667, 0.2444], ["H", 0.8333, 0.5, 0.2444], ["H", 0.0, 0.8333, 0.2444], ["H", 1.0, 0.3333, 0.2444], ["P", 0.9963, 0.6453, 0.6159], ["O", 0.4572, 0.9316, 0.6052], ["O", 0.337, 0.7002, 0.9652], ["O", 0.6417, 0.8525, 0.751], ["P", 0.6478, 0.2908, 0.6366], ["O", 0.1018, 0.1849, 0.7268], ["O", 0.8788, 0.4675, 0.8075], ["O", 0.8723, 0.1629, 0.9611], ["O", 0.1173, 0.065, 0.7673], ["O", 0.9473, 0.039, 0.8034], ["O", 0.6832, 0.647, 0.7329], ["Al", 0.8973, 0.2172, 0.6394], ["O", 0.5284, 0.4552, 0.7656], ["O", 0.0116, 0.4892, 0.9639], ["P", 0.4784, 0.8195, 0.9554], ["O", 0.7791, 0.0096, 0.8481], ["Al", 0.439, 0.4956, 0.79], ["O", 0.2892, 0.1503, 0.6055], ["P", 0.3401, 0.5178, 0.6156], ["O", 0.696, 0.363, 0.963], ["O", 0.7518, 0.2409, 0.6312], ["O", 0.5602, 0.6543, 0.9109], ["O", 0.2663, 0.4382, 0.7404], ["Al", 0.7399, 0.8195, 0.7271], ["O", 0.7255, 0.8344, 0.6935], ["Al", 0.7986, 0.0477, 0.8135], ["O", 0.2006, 0.0007, 0.6553], ["O", 0.9032, 0.5733, 0.6945], ["O", 0.3804, 0.6719, 0.8802], ["O", 0.8961, 0.1402, 0.605], ["P", 0.2257, 0.339, 0.6599], ["O", 0.8103, 0.0384, 0.6499], ["Al", 0.7407, 0.4224, 0.6966], ["O", 0.7803, 0.2993, 0.7102], ["O", 0.3501, 0.2137, 0.9623], ["P", 0.8911, 0.2702, 0.7002], ["O", 0.4446, 0.2485, 0.813], ["O", 0.636, 0.8562, 0.6091], ["O", 0.6669, 0.2694, 0.835], ["P", 0.6619, 0.5199, 0.7483], ["O", 0.8784, 0.7004, 0.9621], ["O", 0.7881, 0.5642, 0.7676], ["O", 0.6451, 0.919, 0.7986], ["P", 0.9286, 0.0771, 0.9471], ["O", 0.2199, 0.3721, 0.6904], ["O", 0.9981, 0.8415, 0.796], ["P", 0.4938, 0.736, 0.8995], ["O", 0.4867, 0.4793, 0.9642], ["O", 0.4597, 0.0266, 0.8184], ["O", 0.3703, 0.6717, 0.6074], ["P", 0.6177, 0.7965, 0.78], ["O", 0.6421, 0.3611, 0.6096], ["Al", 0.3329, 0.1456, 0.6383], ["O", 0.6771, 0.4696, 0.9198], ["O", 0.6443, 0.2463, 0.7897], ["P", 0.6366, 0.5943, 0.8429], ["O", 0.8635, 0.6419, 0.6065], ["P", 0.2972, 0.2365, 0.8218], ["O", 0.2241, 0.3499, 0.9616], ["P", 0.1625, 0.343, 0.7214], ["O", 0.8459, 0.1188, 0.7051], ["O", 0.0176, 0.86, 0.9226], ["O", 0.813, 0.9331, 0.9363], ["O", 0.0122, 0.6434, 0.9272], ["P", 0.7338, 0.8829, 0.8655], ["O", 0.4713, 0.817, 0.9238], ["P", 0.0534, 0.9978, 0.7953], ["O", 0.9209, 0.9351, 0.736], ["O", 0.6878, 0.387, 0.6618], ["O", 0.3831, 0.3666, 0.9211], ["O", 0.9852, 0.624, 0.6469], ["P", 0.7802, 0.3184, 0.81], ["O", 0.143, 0.831, 0.9624], ["P", 0.0488, 0.9456, 0.6621], ["O", 0.4654, 0.5073, 0.6065], ["O", 0.4715, 0.6679, 0.7835], ["O", 0.5018, 0.9633, 0.9637], ["O", 0.5928, 0.2084, 0.9205], ["O", 0.174, 0.9995, 0.722], ["O", 0.5002, 0.1684, 0.6423], ["O", 0.3142, 0.4969, 0.6469], ["O", 0.0182, 0.0366, 0.6808], ["Al", 0.8314, 0.6789, 0.7958], ["O", 0.2035, 0.4176, 0.602], ["Al", 0.9349, 0.9467, 0.9107], ["O", 0.1675, 0.7079, 0.6841], ["O", 0.0895, 0.2637, 0.6452], ["Al", 0.8375, 0.994, 0.6821], ["O", 0.8421, 0.2218, 0.8096], ["O", 0.9977, 0.8056, 0.6781], ["O", 0.601, 0.5184, 0.8696], ["P", 0.5355, 0.1767, 0.8149], ["O", 0.1272, 0.7807, 0.6067], ["P", 0.0038, 0.4938, 0.9329], ["O", 0.93, 0.3163, 0.6711], ["O", 0.8507, 0.8729, 0.5916], ["Al", 0.8373, 0.9602, 0.6206], ["P", 0.0778, 0.0324, 0.7356], ["O", 0.2888, 0.333, 0.8003], ["O", 0.0151, 0.1296, 0.9204], ["P", 0.3573, 0.3497, 0.9517], ["P", 0.6903, 0.3458, 0.9316], ["O", 0.5202, 0.5274, 0.8226], ["O", 0.5955, 0.7953, 0.9656], ["O", 0.4789, 0.8242, 0.6507], ["O", 0.6557, 0.7485, 0.8476], ["O", 0.021, 0.0495, 0.9669], ["O", 0.6281, 0.8776, 0.8864], ["O", 0.2846, 0.2533, 0.8506], ["O", 0.322, 0.2809, 0.6569], ["O", 0.0285, 0.3593, 0.7186], ["O", 0.186, 0.0746, 0.8135], ["O", 0.0029, 0.5171, 0.6052], ["P", 0.4973, 0.8399, 0.6217], ["P", 0.0273, 0.6786, 0.678], ["O", 0.7747, 0.6241, 0.83], ["O", 0.6476, 0.4168, 0.7261], ["O", 0.1069, 0.4812, 0.917], ["O", 0.8586, 0.8858, 0.8791], ["P", 0.0116, 0.7604, 0.9446], ["Al", 0.5455, 0.4889, 0.9053], ["O", 0.9575, 0.9144, 0.637], ["O", 0.8488, 0.3876, 0.9239], ["O", 0.7266, 0.7534, 0.7875]]}, "structure_after_r2scan": {"lattice_angstrom": [[9.567, 5.524, 0.0], [-9.567, 5.524, 0.0], [0.0, 0.0, 49.304]], "sites_fractional": [["Ga", 0.9979, 0.4998, 0.5674], ["Ga", 0.1669, 0.8314, 0.5699], ["Ga", 0.9867, 0.9912, 0.5667], ["Ga", 0.1661, 0.3354, 0.5671], ["Ga", 0.3371, 0.6679, 0.5652], ["Ga", 0.3265, 0.1615, 0.5706], ["Ga", 0.498, 0.4974, 0.5685], ["Ga", 0.6809, 0.838, 0.5694], ["Ga", 0.4989, 0.9947, 0.569], ["Ga", 0.6652, 0.3372, 0.5723], ["Ga", 0.8378, 0.6776, 0.5715], ["Ga", 0.8398, 0.1659, 0.5705], ["N", 0.1694, 0.6665, 0.5558], ["N", 0.3333, 0.997, 0.5569], ["N", 0.1595, 0.1641, 0.5567], ["N", 0.3356, 0.5004, 0.5543], ["N", 0.5061, 0.8326, 0.5556], ["N", 0.4961, 0.3296, 0.5574], ["N", 0.6652, 0.6624, 0.5572], ["N", 0.8296, 0.0071, 0.5526], ["N", 0.668, 0.1685, 0.5597], ["N", 0.8295, 0.5005, 0.5567], ["N", 0.0055, 0.8325, 0.5552], ["N", 0.9993, 0.3349, 0.556], ["Ga", 0.1666, 0.6671, 0.516], ["Ga", 0.3328, 0.9993, 0.517], ["Ga", 0.1656, 0.1659, 0.5167], ["Ga", 0.3342, 0.5, 0.5153], ["Ga", 0.5022, 0.8342, 0.5162], ["Ga", 0.4998, 0.3326, 0.5172], ["Ga", 0.6672, 0.6664, 0.517], ["Ga", 0.8324, 0.001, 0.5149], ["Ga", 0.6678, 0.1676, 0.5179], ["Ga", 0.8316, 0.5, 0.5172], ["Ga", 0.0004, 0.8323, 0.5162], ["Ga", 0.999, 0.3327, 0.5163], ["N", 0.0, 0.5, 0.5034], ["N", 0.1667, 0.8333, 0.5034], ["N", 0.0, 0.0, 0.5034], ["N", 0.1667, 0.3333, 0.5034], ["N", 0.3333, 0.6667, 0.5034], ["N", 0.3333, 0.1667, 0.5034], ["N", 0.5, 0.5, 0.5034], ["N", 0.6667, 0.8333, 0.5034], ["N", 0.5, 0.0, 0.5034], ["N", 0.6667, 0.3333, 0.5034], ["N", 0.8333, 0.6667, 0.5034], ["N", 0.8333, 0.1667, 0.5034], ["Ga", 0.0, 0.5, 0.4637], ["Ga", 0.1667, 0.8333, 0.4637], ["Ga", 0.0, 0.0, 0.4637], ["Ga", 0.1667, 0.3333, 0.4637], ["Ga", 0.3333, 0.6667, 0.4637], ["Ga", 0.3333, 0.1667, 0.4637], ["Ga", 0.5, 0.5, 0.4637], ["Ga", 0.6667, 0.8333, 0.4637], ["Ga", 0.5, 0.0, 0.4637], ["Ga", 0.6667, 0.3333, 0.4637], ["Ga", 0.8333, 0.6667, 0.4637], ["Ga", 0.8333, 0.1667, 0.4637], ["N", 0.1667, 0.6667, 0.4507], ["N", 0.3333, 1.0, 0.4507], ["N", 0.1667, 0.1667, 0.4507], ["N", 0.3333, 0.5, 0.4507], ["N", 0.5, 0.8333, 0.4507], ["N", 0.5, 0.3333, 0.4507], ["N", 0.6667, 0.6667, 0.4507], ["N", 0.8333, 1.0, 0.4507], ["N", 0.6667, 0.1667, 0.4507], ["N", 0.8333, 0.5, 0.4507], ["N", 0.0, 0.8333, 0.4507], ["N", 1.0, 0.3333, 0.4507], ["Ga", 0.1667, 0.6667, 0.411], ["Ga", 0.3333, 1.0, 0.411], ["Ga", 0.1667, 0.1667, 0.411], ["Ga", 0.3333, 0.5, 0.411], ["Ga", 0.5, 0.8333, 0.411], ["Ga", 0.5, 0.3333, 0.411], ["Ga", 0.6667, 0.6667, 0.411], ["Ga", 0.8333, 1.0, 0.411], ["Ga", 0.6667, 0.1667, 0.411], ["Ga", 0.8333, 0.5, 0.411], ["Ga", 0.0, 0.8333, 0.411], ["Ga", 1.0, 0.3333, 0.411], ["N", 0.0, 0.5, 0.3981], ["N", 0.1667, 0.8333, 0.3981], ["N", 0.0, 0.0, 0.3981], ["N", 0.1667, 0.3333, 0.3981], ["N", 0.3333, 0.6667, 0.3981], ["N", 0.3333, 0.1667, 0.3981], ["N", 0.5, 0.5, 0.3981], ["N", 0.6667, 0.8333, 0.3981], ["N", 0.5, 0.0, 0.3981], ["N", 0.6667, 0.3333, 0.3981], ["N", 0.8333, 0.6667, 0.3981], ["N", 0.8333, 0.1667, 0.3981], ["Ga", 0.0, 0.5, 0.3584], ["Ga", 0.1667, 0.8333, 0.3584], ["Ga", 0.0, 0.0, 0.3584], ["Ga", 0.1667, 0.3333, 0.3584], ["Ga", 0.3333, 0.6667, 0.3584], ["Ga", 0.3333, 0.1667, 0.3584], ["Ga", 0.5, 0.5, 0.3584], ["Ga", 0.6667, 0.8333, 0.3584], ["Ga", 0.5, 0.0, 0.3584], ["Ga", 0.6667, 0.3333, 0.3584], ["Ga", 0.8333, 0.6667, 0.3584], ["Ga", 0.8333, 0.1667, 0.3584], ["N", 0.1667, 0.6667, 0.3454], ["N", 0.3333, 1.0, 0.3454], ["N", 0.1667, 0.1667, 0.3454], ["N", 0.3333, 0.5, 0.3454], ["N", 0.5, 0.8333, 0.3454], ["N", 0.5, 0.3333, 0.3454], ["N", 0.6667, 0.6667, 0.3454], ["N", 0.8333, 1.0, 0.3454], ["N", 0.6667, 0.1667, 0.3454], ["N", 0.8333, 0.5, 0.3454], ["N", 0.0, 0.8333, 0.3454], ["N", 1.0, 0.3333, 0.3454], ["H", 0.3333, 1.0, 0.3247], ["H", 0.1667, 0.1667, 0.3247], ["H", 0.3333, 0.5, 0.3247], ["H", 0.5, 0.8333, 0.3247], ["H", 0.6667, 0.6667, 0.3247], ["H", 0.6667, 0.1667, 0.3247], ["H", 0.8333, 0.5, 0.3247], ["H", 0.0, 0.8333, 0.3247], ["H", 1.0, 0.3333, 0.3247], ["Ga", 0.9995, 0.4982, 0.0007], ["Ga", 0.165, 0.8337, 0.9995], ["Ga", 0.0011, 0.0033, 0.0025], ["Ga", 0.172, 0.3345, 0.9988], ["Ga", 0.3307, 0.6665, 0.0022], ["Ga", 0.3348, 0.1716, 0.9992], ["Ga", 0.5012, 0.5002, 0.0007], ["Ga", 0.6596, 0.8293, 0.0012], ["Ga", 0.5009, 0.9988, 0.0005], ["Ga", 0.6686, 0.3366, 0.9991], ["Ga", 0.839, 0.6694, 0.9993], ["Ga", 0.8378, 0.1659, 0.9982], ["N", 0.1637, 0.6675, 0.0132], ["N", 0.3336, 0.0023, 0.0113], ["N", 0.17, 0.1698, 0.0139], ["N", 0.3344, 0.5019, 0.0135], ["N", 0.4973, 0.8335, 0.0153], ["N", 0.5028, 0.3337, 0.0134], ["N", 0.6703, 0.6666, 0.0121], ["N", 0.8281, 0.9969, 0.013], ["N", 0.6707, 0.1683, 0.0111], ["N", 0.8349, 0.5021, 0.013], ["N", 0.0015, 0.8361, 0.0135], ["N", 0.0033, 0.3314, 0.0122], ["Ga", 0.166, 0.6669, 0.0527], ["Ga", 0.3331, 0.0006, 0.0519], ["Ga", 0.1681, 0.1681, 0.0528], ["Ga", 0.3331, 0.4998, 0.0527], ["Ga", 0.4996, 0.8335, 0.0536], ["Ga", 0.5004, 0.333, 0.0525], ["Ga", 0.6675, 0.6664, 0.0522], ["Ga", 0.8321, 0.9998, 0.0526], ["Ga", 0.6678, 0.1673, 0.0517], ["Ga", 0.8333, 0.5004, 0.0524], ["Ga", 0.0001, 0.8333, 0.0528], ["Ga", 0.0009, 0.3327, 0.052], ["N", 0.0, 0.5, 0.0657], ["N", 0.1667, 0.8333, 0.0657], ["N", 0.0, 0.0, 0.0657], ["N", 0.1667, 0.3333, 0.0657], ["N", 0.3333, 0.6667, 0.0657], ["N", 0.3333, 0.1667, 0.0657], ["N", 0.5, 0.5, 0.0657], ["N", 0.6667, 0.8333, 0.0657], ["N", 0.5, 0.0, 0.0657], ["N", 0.6667, 0.3333, 0.0657], ["N", 0.8333, 0.6667, 0.0657], ["N", 0.8333, 0.1667, 0.0657], ["Ga", 0.0, 0.5, 0.1054], ["Ga", 0.1667, 0.8333, 0.1054], ["Ga", 0.0, 0.0, 0.1054], ["Ga", 0.1667, 0.3333, 0.1054], ["Ga", 0.3333, 0.6667, 0.1054], ["Ga", 0.3333, 0.1667, 0.1054], ["Ga", 0.5, 0.5, 0.1054], ["Ga", 0.6667, 0.8333, 0.1054], ["Ga", 0.5, 0.0, 0.1054], ["Ga", 0.6667, 0.3333, 0.1054], ["Ga", 0.8333, 0.6667, 0.1054], ["Ga", 0.8333, 0.1667, 0.1054], ["N", 0.1667, 0.6667, 0.1183], ["N", 0.3333, 1.0, 0.1183], ["N", 0.1667, 0.1667, 0.1183], ["N", 0.3333, 0.5, 0.1183], ["N", 0.5, 0.8333, 0.1183], ["N", 0.5, 0.3333, 0.1183], ["N", 0.6667, 0.6667, 0.1183], ["N", 0.8333, 1.0, 0.1183], ["N", 0.6667, 0.1667, 0.1183], ["N", 0.8333, 0.5, 0.1183], ["N", 0.0, 0.8333, 0.1183], ["N", 1.0, 0.3333, 0.1183], ["Ga", 0.1667, 0.6667, 0.158], ["Ga", 0.3333, 1.0, 0.158], ["Ga", 0.1667, 0.1667, 0.158], ["Ga", 0.3333, 0.5, 0.158], ["Ga", 0.5, 0.8333, 0.158], ["Ga", 0.5, 0.3333, 0.158], ["Ga", 0.6667, 0.6667, 0.158], ["Ga", 0.8333, 1.0, 0.158], ["Ga", 0.6667, 0.1667, 0.158], ["Ga", 0.8333, 0.5, 0.158], ["Ga", 0.0, 0.8333, 0.158], ["Ga", 1.0, 0.3333, 0.158], ["N", 0.0, 0.5, 0.171], ["N", 0.1667, 0.8333, 0.171], ["N", 0.0, 0.0, 0.171], ["N", 0.1667, 0.3333, 0.171], ["N", 0.3333, 0.6667, 0.171], ["N", 0.3333, 0.1667, 0.171], ["N", 0.5, 0.5, 0.171], ["N", 0.6667, 0.8333, 0.171], ["N", 0.5, 0.0, 0.171], ["N", 0.6667, 0.3333, 0.171], ["N", 0.8333, 0.6667, 0.171], ["N", 0.8333, 0.1667, 0.171], ["Ga", 0.0, 0.5, 0.2107], ["Ga", 0.1667, 0.8333, 0.2107], ["Ga", 0.0, 0.0, 0.2107], ["Ga", 0.1667, 0.3333, 0.2107], ["Ga", 0.3333, 0.6667, 0.2107], ["Ga", 0.3333, 0.1667, 0.2107], ["Ga", 0.5, 0.5, 0.2107], ["Ga", 0.6667, 0.8333, 0.2107], ["Ga", 0.5, 0.0, 0.2107], ["Ga", 0.6667, 0.3333, 0.2107], ["Ga", 0.8333, 0.6667, 0.2107], ["Ga", 0.8333, 0.1667, 0.2107], ["N", 0.1667, 0.6667, 0.2237], ["N", 0.3333, 1.0, 0.2237], ["N", 0.1667, 0.1667, 0.2237], ["N", 0.3333, 0.5, 0.2237], ["N", 0.5, 0.8333, 0.2237], ["N", 0.5, 0.3333, 0.2237], ["N", 0.6667, 0.6667, 0.2237], ["N", 0.8333, 1.0, 0.2237], ["N", 0.6667, 0.1667, 0.2237], ["N", 0.8333, 0.5, 0.2237], ["N", 0.0, 0.8333, 0.2237], ["N", 1.0, 0.3333, 0.2237], ["H", 0.3333, 1.0, 0.2444], ["H", 0.1667, 0.1667, 0.2444], ["H", 0.3333, 0.5, 0.2444], ["H", 0.5, 0.8333, 0.2444], ["H", 0.6667, 0.6667, 0.2444], ["H", 0.6667, 0.1667, 0.2444], ["H", 0.8333, 0.5, 0.2444], ["H", 0.0, 0.8333, 0.2444], ["H", 1.0, 0.3333, 0.2444], ["P", 0.9982, 0.6421, 0.6163], ["O", 0.4549, 0.9299, 0.6052], ["O", 0.3353, 0.6964, 0.965], ["O", 0.6248, 0.8433, 0.7509], ["P", 0.6453, 0.286, 0.6365], ["O", 0.0912, 0.1685, 0.7277], ["O", 0.806, 0.4214, 0.8054], ["O", 0.868, 0.1558, 0.9607], ["O", 0.105, 0.0355, 0.7666], ["O", 0.913, 0.0215, 0.7959], ["O", 0.6485, 0.6309, 0.7323], ["Al", 0.8951, 0.2141, 0.6397], ["O", 0.5142, 0.4355, 0.7656], ["O", 0.9947, 0.4804, 0.9643], ["P", 0.4764, 0.8167, 0.9552], ["O", 0.7733, 0.9872, 0.8454], ["Al", 0.4141, 0.4754, 0.7878], ["O", 0.2834, 0.1335, 0.6054], ["P", 0.3374, 0.5152, 0.6161], ["O", 0.6873, 0.3728, 0.9632], ["O", 0.7496, 0.2367, 0.631], ["O", 0.5506, 0.6487, 0.9094], ["O", 0.2641, 0.4204, 0.7406], ["Al", 0.7195, 0.8069, 0.7268], ["O", 0.7113, 0.8282, 0.6932], ["Al", 0.7681, 0.0211, 0.811], ["O", 0.1988, 0.0007, 0.6571], ["O", 0.8947, 0.5726, 0.6941], ["O", 0.3674, 0.6712, 0.8805], ["O", 0.8945, 0.139, 0.605], ["P", 0.224, 0.3333, 0.6596], ["O", 0.8067, 0.0351, 0.65], ["Al", 0.7369, 0.4174, 0.6966], ["O", 0.7864, 0.3045, 0.7115], ["O", 0.3441, 0.2125, 0.9624], ["P", 0.8897, 0.2669, 0.7006], ["O", 0.4012, 0.2206, 0.8149], ["O", 0.634, 0.8551, 0.6093], ["O", 0.6104, 0.2147, 0.8344], ["P", 0.6432, 0.5085, 0.7471], ["O", 0.8756, 0.6959, 0.962], ["O", 0.775, 0.5621, 0.765], ["O", 0.6071, 0.8908, 0.799], ["P", 0.9231, 0.069, 0.9466], ["O", 0.2173, 0.3543, 0.6907], ["O", 0.9677, 0.8237, 0.7971], ["P", 0.4857, 0.7333, 0.8987], ["O", 0.4769, 0.4778, 0.964], ["O", 0.3839, 0.9815, 0.8186], ["O", 0.3689, 0.6696, 0.6079], ["P", 0.5892, 0.7762, 0.7791], ["O", 0.6405, 0.3578, 0.6097], ["Al", 0.3298, 0.1383, 0.6383], ["O", 0.6634, 0.4642, 0.9189], ["O", 0.5792, 0.1903, 0.7892], ["P", 0.6078, 0.5722, 0.8418], ["O", 0.8661, 0.6422, 0.6075], ["P", 0.2595, 0.224, 0.8212], ["O", 0.2145, 0.3448, 0.9618], ["P", 0.1584, 0.3265, 0.7217], ["O", 0.8377, 0.1139, 0.7052], ["O", 0.011, 0.8533, 0.9223], ["O", 0.806, 0.9251, 0.936], ["O", 0.0087, 0.6376, 0.9271], ["P", 0.7214, 0.8655, 0.8645], ["O", 0.4712, 0.8162, 0.9237], ["P", 0.023, 0.9788, 0.7938], ["O", 0.9027, 0.9198, 0.7359], ["O", 0.6851, 0.3809, 0.6618], ["O", 0.3704, 0.3616, 0.921], ["O", 0.9939, 0.6196, 0.6472], ["P", 0.7186, 0.2712, 0.8085], ["O", 0.1392, 0.8261, 0.9621], ["P", 0.045, 0.9458, 0.6618], ["O", 0.4626, 0.5043, 0.6069], ["O", 0.4438, 0.6455, 0.7804], ["O", 0.4981, 0.9595, 0.9637], ["O", 0.5799, 0.2034, 0.9231], ["O", 0.1513, 0.9751, 0.7203], ["O", 0.498, 0.163, 0.642], ["O", 0.3102, 0.4937, 0.6475], ["O", 0.0075, 0.0299, 0.6809], ["Al", 0.8031, 0.6602, 0.7952], ["O", 0.2015, 0.4146, 0.6023], ["Al", 0.9247, 0.9363, 0.9101], ["O", 0.1609, 0.7157, 0.6868], ["O", 0.0867, 0.2593, 0.6454], ["Al", 0.8267, 0.9873, 0.6824], ["O", 0.7938, 0.1876, 0.8074], ["O", 0.9831, 0.7989, 0.6754], ["O", 0.5698, 0.4932, 0.8682], ["P", 0.4743, 0.1302, 0.8151], ["O", 0.1291, 0.7773, 0.6069], ["P", 0.9915, 0.4849, 0.9333], ["O", 0.9269, 0.3124, 0.6714], ["O", 0.8478, 0.8708, 0.5916], ["Al", 0.8366, 0.9609, 0.6204], ["P", 0.0605, 0.011, 0.7351], ["O", 0.261, 0.3153, 0.7976], ["O", 0.0086, 0.1199, 0.9199], ["P", 0.3484, 0.3467, 0.9517], ["P", 0.6785, 0.3448, 0.9321], ["O", 0.4917, 0.5114, 0.8212], ["O", 0.5934, 0.7933, 0.9657], ["O", 0.4786, 0.8254, 0.6509], ["O", 0.6334, 0.7273, 0.8483], ["O", 0.0145, 0.0412, 0.9665], ["O", 0.6195, 0.8726, 0.8849], ["O", 0.2451, 0.2547, 0.8492], ["O", 0.3226, 0.2793, 0.655], ["O", 0.0294, 0.3506, 0.7186], ["O", 0.141, 0.0614, 0.8148], ["O", 0.0012, 0.5129, 0.6051], ["P", 0.496, 0.8395, 0.6218], ["P", 0.0213, 0.6787, 0.6784], ["O", 0.7457, 0.6014, 0.8291], ["O", 0.6351, 0.4095, 0.7245], ["O", 0.0918, 0.4644, 0.9181], ["O", 0.8431, 0.8666, 0.8791], ["P", 0.0078, 0.7554, 0.9443], ["Al", 0.5298, 0.4804, 0.9041], ["O", 0.9658, 0.9257, 0.6354], ["O", 0.8359, 0.3838, 0.9241], ["O", 0.697, 0.7333, 0.7874]]}, "definitions": "The barrier for holes is the channel's valence edge less the insulator's, and that for electrons is the insulator's conduction edge less the channel's. By our own rule, the glass's valence edge passes over one filled level for every 20 anions, which in oxides usually puts it 0.2 to 0.7 eV under the highest, and with nitrogen can put it further. Its conduction edge passes over up to as many empty levels that are spread over fewer than ten atoms.", "run_times": ["r²SCAN and HSE06 on the channel's crystal (4 atoms): 11 s on 16 vCPUs (Intel Xeon).", "melt, quench and vibrations of the glass with PET-MAD, 6 runs (115 atoms): 2,138 to 3,183 s each on 4 vCPUs (AMD EPYC).", "r²SCAN relaxation of the glass in the DFT code, 6 runs (115 atoms): 130 to 1,609 s each on 16 vCPUs (AMD EPYC, Intel Xeon).", "levels of the glass in the DFT code, once with HSE06 and twice with dielectric-dependent PBE0, 6 runs (115 atoms): 221 to 770 s each on 16 vCPUs (AMD EPYC, Intel Xeon).", "melt and quench of the insulator on the channel with PET-MAD, 10 runs (292 atoms): 754 to 2,223 s each on 16 vCPUs (AMD EPYC, Intel Xeon).", "r²SCAN relaxation of the stack in the DFT code, 10 runs (382 atoms): 511 to 1,239 s each on 16 vCPUs (AMD EPYC, Intel Xeon)."]}